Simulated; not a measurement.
{"formula": "Cr2NiPt5", "space_group": "Pbam", "property": "Bader charges", "method": {"name": "r²SCAN, with Bader's analysis of the density", "program": "our DFT code", "known_error": "In our tests on over 100 crystals, our DFT code's and VASP's mean charges of an element differed by 0.01 e in the median, and by about 0.3 e at most, in perchlorates, where our DFT code's match a calculation with all the electrons."}, "notes": ["Sites are numbered by element in the order of the structure's list, and are given only where an element's atoms differ by 0.05 e or more.", "A Bader charge is not an oxidation state: in a salt it's usually smaller, and in an alloy it also counts how the atoms share the space.", "Our own script averages the atoms' charges, and gives any maximum of the density on a bond between two like atoms of a non-metal or metalloid to those atoms.", "Electrons between the atoms, as in an electride, count as an atom's unless the density has a maximum there.", "The values leave out spin–orbit coupling.", "The remaining notes are on the crystal's structure and ground state.", "r²SCAN puts the magnetic metals Cr, Fe and Co too low in energy beside many of their compounds, so one that has been made can seem unstable, most of all where that element is among its competing phases.", "r²SCAN can give a metal moments that are too large, or that the real one lacks, and can choose the wrong order."], "values": {"mean_charges_e": {"Cr": 1.16, "Ni": 0.35, "Pt": -0.53}, "charges_of_unlike_sites_e": {"Pt1": -0.55, "Pt2": -0.56, "Pt3": -0.5}, "mean_basin_volumes_Å3": {"Cr": 9.5, "Ni": 10.5, "Pt": 17.0}}, "structure": {"cell": {"a": 5.443, "b": 10.837, "c": 3.884}, "sites": [["Cr", "4g", 0.2369, 0.3724, 0], ["Ni", "2b", 0, 0, 0.5], ["Pt", "2d", 0, 0.5, 0.5], ["Pt", "4g", 0.2325, 0.1174, 0], ["Pt", "4h", 0.0204, 0.7572, 0.5]], "relaxed_in": "r²SCAN", "starting_structure": "a guess, made by putting other elements into another crystal's structure, and relaxing or resizing it with learned potentials"}, "ground_state": {"method": "r²SCAN", "program": "our DFT code", "energy_above_hull_meV_per_atom": 28, "magnetic_order": "ferrimagnetic"}, "run_times": {"this_property": ["Our DFT code, r²SCAN single point with Bader charges (16 atoms, 448 k-points, spin-polarised): 92 s on 16 vCPUs (AMD EPYC)."]}}